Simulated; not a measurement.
{"formula": "Nb8Ru", "space_group": "I4/mmm", "property": "orbital make-up of the electronic states", "method": {"name": "r²SCAN, with Löwdin's projections of the states", "program": "our DFT code", "known_error": "In our tests on 61 crystals, our DFT code and VASP agreed within 0.05 eV on a centre and 1 point on a share nine times in ten, but another choice of orbitals often changes a share by 10 to 60% of itself, and typically moves a centre by 0.1 eV, or by 0.3 for an early metal's d and 0.7 for a metal's p."}, "notes": ["Our DFT code projects the states on free atoms' orbitals, made orthogonal by Löwdin's method, and our own script averages over energy, so counts and shares are approximate.", "A shell's centre is the mean energy of the middle 80% of its filled states, over all its element's atoms, and its marks are the means around their 10% and 90% points. Its count includes its share of the bonds, so a formally empty shell has one too.", "Energies are from the Fermi level, and states are counted down to −12 eV, or −17 for Nb 4d. A shell may have gaps between its marks, so its centre is a mean and needn't be a level. Weight in a distant band can pull a mark far out, and the centre too.", "Densities of states are of both spins, and are converged to about 5%, except beside narrow peaks and in dips. Those at the Fermi level are averaged over about 0.1 eV, so beside a steep edge they take in its tail.", "The rest of the states lies in shells that aren't named, such as most elements' outer s, or in no orbital, as between the atoms. Most metals' empty p shells aren't projected on, so their neighbours' counts and shares take in part of that weight."], "structure": {"cell": {"a": 9.788, "c": 3.273}, "sites": [["Nb", "8h", 0.3374, 0.3374, 0], ["Nb", "8i", 0.3309, 0, 0], ["Ru", "2a", 0, 0, 0]], "relaxed_in": "r²SCAN", "starting_structure": "a calculated one from the Open Quantum Materials Database"}, "values": {"filled_shells": {"Nb 4d": {"electrons_per_atom": 4.2, "centre_eV": -1.8, "lower_mark_eV": -3.6, "upper_mark_eV": -0.4}, "Ru 4d": {"electrons_per_atom": 7.2, "centre_eV": -2.74, "lower_mark_eV": -3.9, "upper_mark_eV": -0.9}}, "states_at_the_fermi_level_per_eV_per_atom": 0.91, "mean_states_per_eV_per_atom_in_ranges_from_the_fermi_level": {"−1.5 to 0 eV": 1.36, "−0.3 to 0 eV": 1.21, "0 to 0.3 eV": 0.72, "0 to 1.5 eV": 0.67}, "shares_at_the_fermi_level_percent": {"Nb 4d": 81, "Ru 4d": 4, "the rest": 15}, "states_at_the_fermi_level_per_eV_per_atom_of_its_element": {"Nb 4d": 0.83, "Ru 4d": 0.36}}, "ground_state": {"method": "r²SCAN", "program": "our DFT code", "energy_above_hull_meV_per_atom": 0, "magnetic_order": "none"}, "notes_on_the_results": {"notes": ["Within 1.5 eV of the Fermi level the density of states, per eV and atom and averaged over about 0.1 eV, is highest (1.54) at −0.35 eV. Within 1.5 eV of the Fermi level it is lowest (0.48) at +0.45 eV."]}, "run_times": {"this_property": ["Our DFT code, r²SCAN single point with density of states (9 atoms, 11×11×11 k-mesh, 21×21×21 k-mesh for the density of states): 42 s on 16 vCPUs (AMD EPYC)."]}}